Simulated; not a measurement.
{"formula": "Sr3SnAs4", "space_group": "Pnma", "property": "point defect", "of": {"defect": "Sn vacancy"}, "method": {"name": "r²SCAN+rVV10 supercell at one k-point, searched from several starting structures in PBEsol, corrected for its size, and set against HSE06's band edges", "program": "VASP 6.6.1, with our DFT code for the band edges and the permittivity, and pydefect 0.10.1 for the correction"}, "notes": ["Charges from +2 to −2 were calculated, in a supercell of 64 atoms whose images lie 13.1 Å apart. There, at one mean-value k-point, away from Γ, VASP relaxed 18 defect structures with PBEsol, and then, with r²SCAN+rVV10, the best at each charge that the defect held. A relaxation stops, often at its first step in the second functional, once it is predicted to gain under 4 meV more in the first or 8 meV in the second, and that gain is counted. One that runs out of steps may have up to 50 meV left. The size correction (after Kumagai and Oba) uses a static permittivity of 19 to 29 by axis.", "Two or more of the vacancy's holes can bond the anions around it in many ways, and the search began from few of those. In our tests on cations' vacancies a wider one lowered some states by over 1 eV, and changed the stable charges of 25 of 38, mostly by adding a positive one low in the gap. So at the charges that hold that many holes the energy may be too high, and a stable charge or a level may be missing or wrong."], "caution": "Some of these results are doubtful; see the notes after them.", "structure": {"cell": {"a": 8.546, "b": 10.811, "c": 9.982}, "sites": [["Sr", "4c", 0.156, 0.25, 0.0903], ["Sr", "8d", 0.0514, 0.5536, 0.3102], ["Sn", "4c", 0.265, 0.25, 0.5425], ["As", "4c", 0.0205, 0.25, 0.3897], ["As", "4c", 0.1849, 0.25, 0.7879], ["As", "8d", 0.1304, 0.5327, 0.9603]], "relaxed_in": "r²SCAN+rVV10", "starting_structure": "a calculated one from the Alexandria database"}, "values": {"host_band_gap_eV": 1.15, "stable_charges": [2, 0, -2], "further_charges_may_be_stable": true, "transition_levels": [{"charges": "+2/0", "above_valence_band_eV": 0.05, "below_conduction_band_eV": 1.1}, {"charges": "0/-2", "above_valence_band_eV": 0.8, "below_conduction_band_eV": 0.34}], "formation_energy_with_fermi_level_at_valence_band_top_eV": {"+2": 0.34, "+1": 0.71, "0": 0.44, "-2": 2.04}, "formation_energy_with_fermi_level_in_mid_gap_eV": 0.44, "growth_for_these_energies": {"favours_the_defect": "most", "chemical_potentials_from_elements_at_0_K_eV": {"Sn": -0.41}, "in_equilibrium_with": ["the phases into which the crystal would decompose, in its place", "solid Sr₃As₄ from the Materials Project", "solid SrAs₃ from the Materials Project", "solid Sr₅Sn₂As₆ from the Materials Project"]}, "capture_of_a_carrier": {"charge_before": 2, "captures": "electron", "zero_phonon_line_eV": 0.77, "relaxation_energy_eV": 0.52, "mean_phonon_energy_meV": null, "huang_rhys_factor": null, "classical_barrier_to_nonradiative_capture_eV": null, "emission_peak_if_radiative_eV": null, "emission_width_at_300_K_eV": null}}, "ground_state": {"method": "r²SCAN+rVV10", "program": "our DFT code", "energy_above_hull_meV_per_atom": 83, "magnetic_order": "none"}, "notes_on_the_results": {"notes": ["Aligned by the mean electrostatic potential, HSE06's valence-band top lies 0.16 eV below r²SCAN+rVV10's, and its conduction-band bottom 0.10 eV above r²SCAN+rVV10's, whose gap is 0.89 eV with the supercell's settings. These values leave out spin–orbit coupling, which hardly changes the ground state's gap. Unless it is said below, a deep level stays put while those edges move, so its depth changes by that edge's shift.", "The level (+2/0) takes more than one electron at once (negative U), and there the charge +1 lies 0.33 eV higher. The level (0/−2) is where those two charges cross, but the charge −1 may be stable between them, since its hole might trap itself in so polar a crystal, and no distortion that would trap it was calculated. The charge of 0 may not be stable at all, since the state at a charge of −1 may lie lower.", "At a charge of 0, one As atom nearby moves 2.5 Å, into the empty site, and then has 3 As at 2.40 to 2.57 Å. At a charge of +2, one As atom nearby moves 2.2 Å, into the empty site, and then has 3 As at 2.47 to 2.56 Å. At a charge of −2, one As atom nearby moves 1.9 Å towards the site, and then has 2 As at 2.48 to 2.52 Å.", "These energies put the crystal 83 meV per atom above its competing phases of other formulas, so it is taken as level with them, which narrows the chemical potentials' range or fixes them.", "At a charge of +2 the defect can capture an electron from the conduction-band bottom, which frees 0.77 eV. The atoms then rearrange, by 28.0 amu^½ Å in mass-weighted distance, and give 0.52 eV to phonons, so the emission peaks at 0.25 eV. Of that relaxation, 0.08 eV is the correction for the cell's size, mostly for the ions' polarisation beyond it. The motion and its forces are only those within the cell. An atom moves by 1.5 Å or more, so that distance is too long if a like site lies nearer. By the forces that set off that motion, the phonons' mean energy is 7 meV, and so the Huang–Rhys factor is 74. That makes the band 0.14 eV wide at half its height in the cold, and 0.39 eV at 300 K. The two states' parabolas cross 0.03 eV up, which is the classical barrier to capture without light. Any error in HSE06's gap passes into these energies. This capture is at the level (+2/+1), 0.37 eV above the valence-band top and 0.77 eV below the conduction-band bottom. That isn't among the levels above, since the state at a charge of +1 misses being stable by 0.33 eV where it comes nearest. In that state, with one unpaired electron and 38% of the atoms' spin on one As, one As atom nearby moves 2.5 Å, into the empty site, and then has 3 As at 2.41 to 2.55 Å. One pair of parabolas doesn't describe so long a move, so the phonons' energy, the Huang–Rhys factor and the barrier can't be trusted. By these energies so much of what the capture frees goes to phonons that it would hardly give light, so its peak and width are only for information. In our tests in GaN, this method's emission peaks were 0.15 to 0.9 eV too low.", "That near the valence-band top, and at so high a charge, (+2/0) may not lie in the gap at all, given the error of the correction for the cell's size.", "These further numbers aren't settled. A state at a charge of −1 isn't counted, since a carrier might trap itself more deeply. If it is counted, then by r²SCAN+rVV10's own states, at +2, +1, 0, −1 and −2, the metastable (−1/−2) lies 0.54 eV above the valence-band top. A carrier in a wide orbital is counted from its band edge there, and moves with it from r²SCAN to HSE06. The energy of so spread an electron depends on the cell. At its one k-point, the perfect crystal's lowest empty level lies 0.10 eV above the conduction-band bottom.", "With the Fermi level less than 0.13 eV below the conduction-band bottom its energy is below zero, so it would form until it had pushed the Fermi level back. No growth is in equilibrium with so unstable a crystal. Its own atoms' chemical potentials are on average 0.08 eV higher than those that are used, and one element's may be many times that, which would shift the formation energies, but not the levels.", "The level (+2/0) lies inside r²SCAN's own valence band, and would leave the gap if it moved with that edge to HSE06's. At a charge of 0 and +2 it has in effect become As on Sn's site beside a vacancy of As. No barrier to that change was calculated, so a plain vacancy may persist, with other levels. Only the nearest neighbours are listed, so longer bonds may be left out.", "The remaining notes are on the crystal's structure and ground state.", "At its size, the gap in r²SCAN+rVV10 is typically 20 to 40% too narrow, by our tests, and can be under half the real one."], "on_the_method": {"known_error": "This sort of defect wasn't checked systematically, but donors' levels deeper than 0.1 eV were 0.4 eV from measured ones on average, and anion vacancies' 0.6 eV; formation energies were 0.5 eV off for Schottky and Frenkel pairs, nearly all in halides, and a like calculation of neutral oxygen vacancies was 0.8 eV off."}}, "run_times": {"this_property": ["Our DFT code, r²SCAN single point, 2 runs (32 atoms): 9 s (54 k-points) and 12 s (3×3×3 k-mesh) on 16 vCPUs (AMD EPYC).", "Our DFT code, r²SCAN single point with band energies, 4 runs (32 atoms, 36 k-points): from 17 s (bands at 4 k-points) to 43 s (bands at 22 k-points) on 16 vCPUs, summing to 2.0 min.", "Our DFT code, HSE06 single point with band energies (32 atoms, 8 k-points, bands at 5 k-points): 3.9 min on 32 vCPUs (AMD EPYC).", "Our DFT code, r²SCAN DFPT Γ-point phonons, permittivity and Born charges with their ground state (32 atoms, 36 k-points, 288-point k-mesh for the density and further k-points of its own for the field's response): 19 min on 32 vCPUs (Intel Xeon).", "pydefect, finite-size charge corrections, 21 runs: 1 to 3 s each on 4 vCPUs (AMD EPYC), summing to 42 s.", "Its runs, timed or not, include those on the perfect crystal, and any on an element, but not those behind its hull of competing phases."]}}